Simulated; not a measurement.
{"material": "amorphous La₇₈Zr₂₂ oxide", "family": "amorphous high-κ oxides", "design": {"base": "La", "second": "Zr", "second_percent": 22, "third": null, "third_percent": 0, "fourth": null, "fourth_percent": 0, "nitrogen": 0}, "nominal_atomic_percent": {"La": 29.89, "O": 61.69, "Zr": 8.43}, "method": "The learned potential PET-MAD-S 1.6 cooled 6 melts of about 100 atoms (starting temperature 3900 to 4400 K) at 86 to 97 K/ps, with its pressure corrected to DFT's, to 45% of their starting temperature, and then to 300 K in a few ps. r²SCAN+rVV10 then relaxed each glass's atoms and volume at 0 K. Springs kept the hot anions from pairing. So fast a quench leaves more disorder than a real glass has, and the composition may really crystallise or unmix. VASP then calculated the cells in r²SCAN+rVV10 at one k-point, without spin. A cell counts as relaxed if no force is over 0.15 eV/Å. A learned potential proposes how the ions follow a strain or a field, and directions in which it slides are pinned. That can leave one cell's modulus a fifth too high. The moduli are Voigt's averages, an upper bound. Neighbours are counted within 1.32 times the cation's usual distance to its three nearest anions, and their means are over the cations. The mean bond length averages each kind of bond's median. The formation energy is from the elements' crystals and molecules, whose runs had their own cutoff and k-meshes, with no correction. The electrons' responses are plain r²SCAN's. The spectrum is of independent electrons on a finer mesh, with the empty bands raised by HSE06's shift. Tauc's line is fitted where α is 30,000 to 200,000 per cm, and no gap is given where it ends well below the cells' lowest transitions. The index is at 633 nm, from ε∞ in a finite field, with that spectrum's dispersion.", "check_against_measurements": {"summary": "Against measurements on dense films and bulk glasses of oxides and oxynitrides, this method's mean error, and its root-mean-square error in a change, were: density 1% low and 5% (45 cases); Young's modulus 18% low and 21% (29 cases); index 1% high and 3% (34 cases); dielectric constant κ 3% low and 37% (76 cases); Tauc gap 13% low and 23% (31 cases, and 1 with no value). Over amorphous materials of all sorts, they were 1% high and 2% for 50 bond lengths, and 1% high and 13% for 53 coordination numbers. No formation energy or thermal conductivity was compared.", "properties": {"density": {"bar": "met", "least_change_taken_as_resolved": "12%"}, "Young's modulus": {"bar": "missed, with an error in a change of 21% (23% among films), against a bar of 11% and 64% for predicting no change", "least_change_taken_as_resolved": "26%"}, "refractive index": {"bar": "missed, with an error in a change of 4.1% among films, against a bar of 3.5% and 19% for predicting no change", "least_change_taken_as_resolved": "7%"}, "dielectric constant κ": {"bar": "missed, with an error in a change of 37% (45% among films), against a bar of 15% and 90% for predicting no change", "least_change_taken_as_resolved": "57%"}, "Tauc gap": {"bar": "missed, with an error in a change of 23%, against a bar of 9% and 39% for predicting no change", "least_change_taken_as_resolved": "26%"}, "mean bond length": {"bar": "missed, with an error in a change of 2.7% among films, against a bar of 2% and 22% for predicting no change", "least_change_taken_as_resolved": "4%"}, "mean coordination number": {"bar": "missed, with an error in a change of 13% (15% among films), against a bar of 10% and 69% for predicting no change", "least_change_taken_as_resolved": "17%"}}}, "known_limit": "In the comparison with measurements, five of nine films with much La or Zr had a calculated κ of 1.6 to 1.8 times the measured one, though two of LaLuO₃ had a third too little. So a rise in κ that comes from adding either may not be real.", "density_g_per_cm3": {"mean": 6.05, "standard_error": 0.037, "cells": 6}, "youngs_modulus_gpa": {"mean": 83.759, "standard_error": 2.79, "cells": 6}, "refractive_index": {"mean": 2.085, "standard_error": 0.004, "cells": 4}, "static_dielectric_constant": {"mean": 25.507, "standard_error": 0.54, "cells": 4}, "tauc_gap_ev": {"mean": 5.05, "standard_error": 0.024, "cells": 4}, "mean_coordination": {"mean": 6.442, "standard_error": 0.029, "cells": 6}, "mean_bond_length_angstrom": {"mean": 2.394, "standard_error": 0.002, "cells": 6}, "formation_energy_ev_per_atom": {"mean": -3.687, "standard_error": 0.007, "cells": 6}, "reuss_lower_bound_on_youngs_modulus_gpa": 73.278, "neighbours": {"La": {"O": {"number": 6.628, "median_distance_angstrom": 2.469}}, "O": {"La": {"number": 3.207, "median_distance_angstrom": 2.469}, "Zr": {"number": 0.793, "median_distance_angstrom": 2.092}}, "Zr": {"O": {"number": 5.784, "median_distance_angstrom": 2.092}}}, "spectrum": {"note": "Near and below the gap it includes the defect states that so fast a quench leaves.", "photon_energy_ev": [4.0, 4.5, 5.0, 5.5, 6.0, 6.5, 7.0, 7.5, 8.0], "epsilon_2": [0.0, 0.0, 0.025, 0.349, 1.373, 3.048, 4.955, 5.513, 5.095]}, "notes_on_the_results": {"remarks": ["HSE06's highest filled and lowest empty levels at Γ, which may be a defect's, lie 4.87, 5.01, 4.84, 4.97 eV apart in the cells. It puts the six levels on each side of the gap 1.08 eV further apart, on average, than r²SCAN does.", "Tauc's line is fitted to the cells' mean r²SCAN spectrum of independent electrons, raised by that much, where α is 30,000 to 200,000 cm⁻¹. α first reaches 10,000 cm⁻¹ at 5.25 eV and 100,000 cm⁻¹ at 5.85 eV.", "The cells' own indices are 2.074, 2.087, 2.087, 2.094, and those cells' mean density is 6.025 g/cm³."]}, "run_times": ["melt and quench on the learned potential PET-MAD-S 1.6, 3 runs (99 atoms): 3,971 to 5,597 s each on 4 vCPUs (Intel Xeon).", "r²SCAN+rVV10 relaxation in VASP, 6 runs (99 to 102 atoms): 875 to 1,813 s each on 16 vCPUs (AMD EPYC).", "r²SCAN response to a field in VASP, 4 runs (99 to 102 atoms): 2,465 to 5,806 s each on 16 vCPUs (AMD EPYC, Intel Xeon).", "r²SCAN+rVV10 force constants in VASP, 4 runs (99 to 102 atoms): 1,096 to 2,836 s each on 16 vCPUs (AMD EPYC, Intel Xeon).", "r²SCAN+rVV10 elastic constants in VASP, 6 runs (99 to 102 atoms): 1,874 to 5,155 s each on 16 vCPUs (AMD EPYC, Intel Xeon).", "HSE06 levels in VASP, 4 runs (99 to 102 atoms): 515 to 811 s each on 16 vCPUs (AMD EPYC).", "r²SCAN optical spectrum in VASP, 4 runs (99 to 102 atoms): 1,427 to 2,130 s each on 16 vCPUs (AMD EPYC, Intel Xeon).", "melt and quench on the learned potential PET-MAD-S 1.6 (with VASP's single points, to correct its pressure), 3 runs (102 atoms): 8,254 to 13,406 s each on 4 vCPUs (AMD EPYC)."]}